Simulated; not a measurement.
{"formula": "Ho2CdGe2", "space_group": "P4/mbm", "property": "orbital make-up of the electronic states", "method": {"name": "r²SCAN, with Löwdin's projections of the states", "program": "our DFT code", "known_error": "In our tests on 61 crystals, our DFT code and VASP agreed within 0.05 eV on a centre and 1 point on a share nine times in ten, but another choice of orbitals often changes a share by 10 to 60% of itself, and typically moves a centre by 0.1 eV, or by 0.3 for an early metal's d and 0.7 for a metal's p."}, "notes": ["Our DFT code projects the states on free atoms' orbitals, made orthogonal by Löwdin's method, and our own script averages over energy, so counts and shares are approximate.", "A shell's centre is the mean energy of the middle 80% of its filled states, over all its element's atoms, and its marks are the means around their 10% and 90% points. Its count includes its share of the bonds, so a formally empty shell has one too.", "In our tests against measurement (in arXiv:1505.05245 and arXiv:2007.11150), r²SCAN put the d states of Zn and Cd 1.6 to 3.2 eV too high.", "Energies are from the Fermi level, and states are counted down to −17 eV. A shell may have gaps between its marks, so its centre is a mean and needn't be a level. Weight in a distant band can pull a mark far out, and the centre too.", "Densities of states are of both spins, and are converged to about 5%, except beside narrow peaks and in dips. Those at the Fermi level are averaged over about 0.1 eV, so beside a steep edge they take in its tail.", "The rest of the states lies in shells that aren't named, such as most elements' outer s, or in no orbital, as between the atoms. Most metals' empty p shells aren't projected on, so their neighbours' counts and shares take in part of that weight.", "The d shell of Ho is wide enough to take in part of the neighbours' states, so its weight in the filled states and at the Fermi level can be too high.", "The remaining notes are on the crystal's structure and ground state.", "Ho is calculated as trivalent, with its 4f electrons held in the core, so their moment and levels are left out. Its PAW file is pslibrary's, regenerated with an added f projector that was set by agreement with VASP."], "structure": {"cell": {"a": 7.248, "c": 4.156}, "sites": [["Ho", "4g", 0.1784, 0.6784, 0], ["Cd", "2b", 0, 0, 0.5], ["Ge", "4h", 0.3785, 0.8785, 0.5]], "relaxed_in": "r²SCAN", "starting_structure": "a calculated one from the Open Quantum Materials Database"}, "values": {"filled_shells": {"Ho 5d": {"electrons_per_atom": 2.3, "centre_eV": -2.45, "lower_mark_eV": -7.7, "upper_mark_eV": -0.5}, "Cd 4d": {"electrons_per_atom": 9.9, "centre_eV": -9.24, "lower_mark_eV": -9.5, "upper_mark_eV": -8.9}, "Ge 4s": {"electrons_per_atom": 1.4, "centre_eV": -9.02, "lower_mark_eV": -10.8, "upper_mark_eV": -5.1}, "Ge 4p": {"electrons_per_atom": 3.2, "centre_eV": -2.96, "lower_mark_eV": -6.3, "upper_mark_eV": -1.1}}, "states_at_the_fermi_level_per_eV_per_atom": 0.28, "mean_states_per_eV_per_atom_in_ranges_from_the_fermi_level": {"−1.5 to 0 eV": 0.44, "−0.3 to 0 eV": 0.26, "0 to 0.3 eV": 0.27, "0 to 1.5 eV": 0.38}, "shares_at_the_fermi_level_percent": {"Ho 5d": 69, "Ge 4p": 20, "Cd 4d": 1, "Ge 4s": 1, "the rest": 9}, "states_at_the_fermi_level_per_eV_per_atom_of_its_element": {"Ho 5d": 0.48, "Cd 4d": 0.013, "Ge 4s": 0.004, "Ge 4p": 0.14}}, "ground_state": {"method": "r²SCAN", "program": "our DFT code", "energy_above_hull_meV_per_atom": 0, "magnetic_order_without_4f_moments": "none"}, "notes_on_the_results": {"notes": ["Within 1.5 eV of the Fermi level the density of states, per eV and atom and averaged over about 0.1 eV, is highest (0.86) at the upper end of that range. Within 1.5 eV of the Fermi level it is lowest (0.21) at +0.40 eV."]}, "run_times": {"this_property": ["Our DFT code, r²SCAN single point with density of states (10 atoms, 225 k-points, 1,296-point k-mesh for the density of states): 15 s on 16 vCPUs (AMD EPYC)."]}}